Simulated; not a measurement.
{"formula": "SrAg2Sn2", "space_group": "I4/mmm", "property": "optical response and colour of a metal", "method": {"name": "r²SCAN", "program": "dft", "known_error": "In our tests on 21 metals, its reflectance near 633 nm missed the measured one by 4 percentage points in the median, but by 19 to 28 in copper, TiN and AuAl₂, and in an earlier test by 38 in VN."}, "notes": ["The spectrum is that of independent particles, without local fields or spin–orbit coupling. The free electrons' damping isn't calculated, but taken as 0.1 eV. The transitions between bands are smeared by 0.1 eV, and their lifetimes, which would smooth peaks and dips, are left out.", "A reflectance is a flat surface's at normal incidence, and the colour is that of its mirror reflection in daylight. They and ε are means over polarisations. The film is free-standing and has that mean ε, and the sunlight is AM1.5G. The sphere is far smaller than the wavelength, and a value for a range is a mean over photon energy. The dip is the lowest clear local minimum from 390 to 750 nm, and its place is only rough.", "r²SCAN puts the filled d bands of Ag too high, so any transitions from them begin too low, in a true metal by some tenths of an eV.", "The lowest plasmon is taken as the first energy at which ε₁ rises through zero with an ε₂ under 2, or under 5 if that zero is sharp. The strongest peak of energy loss can lie far higher. Over 8 eV ε₁ often grazes zero, so the plasmon can be many eV wide, and another zero could have counted. Its energy hasn't been tested against measurement."], "values": {"unscreened_plasma_energy_of_free_electrons_eV": 5.42, "least_unscreened_plasma_energy_over_polarisations_eV": 4.83, "polarisation_of_plasmon_and_onset": "along c", "lowest_plasmon_eV": 11.63, "interband_onset_eV": null, "reflectance_percent": {"450 nm": 52, "550 nm": 43, "633 nm": 38, "650 nm": 37}, "permittivity_at_633_nm": {"ε1": 4.2, "ε2": 10}, "dip_in_reflectance": {"wavelength_nm": 690, "reflectance_percent": 35}, "interband_ε2": {"0.5 eV": 21, "0.75 eV": 16, "1 eV": 10, "1.25 eV": 8.9, "1.5 eV": 7.6, "2 eV": 10, "3 eV": 11, "5 eV": 5.5}, "colour_CIELAB": {"L*": 71, "a*": 1, "b*": -9, "C*": 9}, "sunlight_absorbed_by_an_opaque_piece_percent": 46, "daylight_through_a_10_nm_film_percent": 36, "width_of_hyperbolic_range_eV": 0.0, "absorption_of_a_small_sphere_in_water_um2_per_um3": {"400 to 700 nm": 16, "700 to 1350 nm": 12}, "mean_interband_ε2_from_800_to_2500_nm": 12}, "structure": {"cell": {"a": 4.698, "c": 11.632}, "sites": [["Sr", "2a", 0, 0, 0], ["Ag", "4d", 0, 0.5, 0.25], ["Sn", "4e", 0, 0, 0.3787]], "relaxed_in": "r²SCAN", "starting_structure": "a measured one from the Crystallography Open Database"}, "ground_state": {"method": "r²SCAN", "program": "dft", "energy_above_hull_meV_per_atom": 0, "magnetic_order": "none"}, "notes_on_the_results": {"notes": ["The free electrons' plasma energy is 5.42 eV (4.8 across c and 6.4 along c). The plasmon is given for light polarised along c, where the crystal conducts best. That polarisation's ε₁ first rises through zero at 3.53 eV, but with an ε₂ of 8.5 that is too damped to count as a plasmon. The lowest zero that is sharp, or has little loss, is the plasmon at 11.63 eV.", "Up to 8 eV, the mean ε₂ of the transitions between bands has local peaks of 17 at 2.7 eV and 13 at 3.6 eV. For light polarised along c, the ε₂ of the transitions between bands is already over 1 at 0.3 eV, the lowest energy that is looked at, so no onset is given. A clear window, in which it stays under 1 just above the plasmon, is looked for only where the plasmon lies under 5 eV.", "At 633 nm, by axis, ε is 7.1 + 7.7i across c and −1.6 + 15i along c. Depending on the polarisation, it reflects 32% across c and 51% along c, a contrast of 20 points by the unrounded values.", "Between 0.5 and 5 eV, a small sphere of it in water absorbs with its most prominent peak at 1.63 eV, where its cross-section for each volume is 17 μm² per μm³ and ε is 1.2 + 6.8i for the polarisation that absorbs most. By 5 eV that cross-section has risen further, to 99. The sphere's plasmon needs ε₁ near −3.5 and a small ε₂.", "From 1.56 eV to 2.83 eV, ε₁ is negative for one polarisation and positive for another, and that is the widest of several such stretches. But to count as hyperbolic it has to be larger in size than ε₂ in both, and no such range is 0.05 eV wide. Within that stretch it comes nearest at 1.71 eV, where ε is 2.5 + 6.5i across c and −3.7 + 10i along c."]}, "run_times": {"this_property": ["r²SCAN single point with independent-particle optics (5 atoms, 512 k-points, 41 empty bands): 3.5 min on 4 vCPUs (AMD EPYC)."]}}